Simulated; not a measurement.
{"material": "amorphous SiO₂ on InP", "family": "amorphous insulators on silicon, germanium and other cubic channels", "design": {"channel": "InP", "host": "Si", "guest": null, "share": 0.4, "nitrogen": 0}, "what": "one periodic stack of amorphous SiO₂ and InP(001), with two interfaces", "formula": "In48O118P40Si53", "method": "A stack is periodic, with two abrupt interfaces on InP(001), and has no native oxide, interlayer, hydrogen or fixed charge. Both of the channel's faces end in In. The insulator has just enough extra anions to take the electrons of the faces' cut bonds. The insulator was melted and quenched between the faces by the learned potential PET-MAD, with every mass set to 25 u, under restraints that keep the channel whole, its back bonds free of anions, the anions apart and the film unpolarised. Then r²SCAN relaxed it for up to about eight steps at one k-point, with the channel's inner planes held, and lined up the two sides by the potentials at their atoms. The insulator's edges are medians over 6 cells of the glass alone, which PET-MAD quenched and r²SCAN relaxed. They are from PBE0 with 1/ε∞ of exact exchange, in one snapshot of PET-MAD's zero-point and 300 K vibrations. The channel's edges are HSE06's at r²SCAN's lattice, with the valence edge raised as spin–orbit coupling raises r²SCAN's. The code is our DFT code, but for the channel's lattice and spin–orbit shift and the glass's ε∞, which are VASP's.", "check_against_measurements": {"summary": "This method failed its check, against internal photoemission from one group on 12 channels and photoemission from seven groups on silicon. Between channels, a change in the insulator's conduction edge over the channel's valence edge was 0.68 eV off (root mean square), where 0.5 was allowed and predicting no change gives 0.70. A change of insulator was 0.69 eV off for electrons, against 0.64, and 0.87 for holes, against 0.92. Without silica, both were about twice as far off as predicting no change. Against internal photoemission, the conduction edges of insulators other than silica lay 0.5 eV too low on silicon, on average, and 0.5 eV too high on germanium. Barriers for holes were 0.7 eV too high on average, and Al₂O₃'s and HfO₂'s on silicon 0.9 to 2.3 eV too high. Nine of the alloy channels weren't compared, SiGe among them. The channel's gap, which the barrier for electrons subtracts, is unchecked, as are the density, the permittivity and the bonds.", "properties": {}}, "caveats": ["The potential feels no long-range field, and it sets where the ions near the interface end up, and so the interface's dipole. Melting eight pairs again in r²SCAN moved their mean barriers by up to 0.7 eV, and the standard errors leave that out.", "A stack has a gap if r²SCAN gives it over 0.3 eV at its one k-point. The others are averaged in, and the mean is unsound if they are the majority.", "By our own rule, a cell is partly crystallised if its cations' strongest Bragg peak is over half a perfect crystal's. Glassy ones have 0.15 to 0.4 of it, and some lie between.", "The hybrid's gaps of these glasses can miss those of real films by about 2 eV either way. Silica's is 9.9 eV against a measured 8.9 (Afanas'ev and Stesmans, 2000)."], "this_stack": {"electron_barrier_ev": 4.424, "hole_barrier_ev": 4.076, "r2scan_gap_at_one_k_point_ev": 0.355}, "mean_of_all_stacks": {"electron_barrier_ev": 4.368, "hole_barrier_ev": 4.132, "percent_with_a_gap": 70.0}, "partly_crystallised": false, "strongest_bragg_peak_of_the_cations": 0.16, "mean_atom_of_the_channel_faces": {"bonds_to_insulator_anions": 2.25, "bonds_to_insulator_cations": 0.188, "bonds_along_the_face": 0.0, "share_with_under_four_bonds": 0.0}, "largest_force_left_ev_angstrom": 0.11, "quench_ps": 13.8, "structure_from_learned_potential": {"lattice_angstrom": [[11.81, 0.0, 0.0], [0.0, 11.81, 0.0], [0.0, 0.0, 33.572]], "sites_fractional": [["In", 0.0069, 0.9897, 0.4408], ["In", 0.2453, 0.2199, 0.4499], ["In", 0.0146, 0.5187, 0.4295], ["In", 0.2832, 0.74, 0.4482], ["In", 0.5133, 0.0147, 0.4335], ["In", 0.7566, 0.252, 0.4304], ["In", 0.542, 0.5238, 0.4469], ["In", 0.752, 0.7384, 0.4391], ["P", 0.1367, 0.3653, 0.4012], ["P", 0.3709, 0.1312, 0.3953], ["P", 0.1462, 0.8716, 0.4005], ["P", 0.3897, 0.617, 0.399], ["P", 0.6312, 0.386, 0.3941], ["P", 0.8888, 0.1187, 0.3955], ["P", 0.6299, 0.8725, 0.3956], ["P", 0.8784, 0.6334, 0.3895], ["In", 0.0073, 0.2536, 0.3525], ["In", 0.2513, 0.0017, 0.3522], ["In", 0.012, 0.7608, 0.3521], ["In", 0.2564, 0.5001, 0.3543], ["In", 0.5023, 0.2565, 0.3528], ["In", 0.7518, 0.9992, 0.3519], ["In", 0.4999, 0.7496, 0.3529], ["In", 0.7534, 0.5039, 0.3495], ["P", 0.125, 0.125, 0.3078], ["P", 0.375, 0.375, 0.3078], ["P", 0.125, 0.625, 0.3078], ["P", 0.375, 0.875, 0.3078], ["P", 0.625, 0.125, 0.3078], ["P", 0.875, 0.375, 0.3078], ["P", 0.625, 0.625, 0.3078], ["P", 0.875, 0.875, 0.3078], ["In", 0.0, 0.0, 0.2638], ["In", 0.25, 0.25, 0.2638], ["In", 0.0, 0.5, 0.2638], ["In", 0.25, 0.75, 0.2638], ["In", 0.5, 0.0, 0.2638], ["In", 0.75, 0.25, 0.2638], ["In", 0.5, 0.5, 0.2638], ["In", 0.75, 0.75, 0.2638], ["P", 0.125, 0.375, 0.2199], ["P", 0.375, 0.125, 0.2199], ["P", 0.125, 0.875, 0.2199], ["P", 0.375, 0.625, 0.2199], ["P", 0.625, 0.375, 0.2199], ["P", 0.875, 0.125, 0.2199], ["P", 0.625, 0.875, 0.2199], ["P", 0.875, 0.625, 0.2199], ["In", 0.0, 0.25, 0.1759], ["In", 0.25, 0.0, 0.1759], ["In", 0.0, 0.75, 0.1759], ["In", 0.25, 0.5, 0.1759], ["In", 0.5, 0.25, 0.1759], ["In", 0.75, 0.0, 0.1759], ["In", 0.5, 0.75, 0.1759], ["In", 0.75, 0.5, 0.1759], ["P", 0.125, 0.125, 0.1319], ["P", 0.375, 0.375, 0.1319], ["P", 0.125, 0.625, 0.1319], ["P", 0.375, 0.875, 0.1319], ["P", 0.625, 0.125, 0.1319], ["P", 0.875, 0.375, 0.1319], ["P", 0.625, 0.625, 0.1319], ["P", 0.875, 0.875, 0.1319], ["In", 0.0155, 0.9878, 0.0883], ["In", 0.249, 0.2485, 0.0897], ["In", 0.9959, 0.5058, 0.0923], ["In", 0.2548, 0.7494, 0.0842], ["In", 0.4989, 0.0019, 0.0871], ["In", 0.7543, 0.2406, 0.0886], ["In", 0.5168, 0.4835, 0.0903], ["In", 0.7473, 0.7524, 0.0887], ["P", 0.1165, 0.3785, 0.0523], ["P", 0.36, 0.1164, 0.0448], ["P", 0.131, 0.8756, 0.0381], ["P", 0.4071, 0.6187, 0.0489], ["P", 0.6173, 0.3471, 0.0429], ["P", 0.8859, 0.1123, 0.0479], ["P", 0.6305, 0.8783, 0.0421], ["P", 0.8779, 0.6274, 0.046], ["In", 0.0051, 0.2449, 0.0087], ["In", 0.2758, 0.9904, 0.9867], ["In", 0.0137, 0.7231, 0.9974], ["In", 0.2639, 0.4915, 0.0173], ["In", 0.4624, 0.2296, 0.9936], ["In", 0.7874, 0.9712, 0.0028], ["In", 0.5204, 0.7437, 0.9984], ["In", 0.7695, 0.4699, 0.0164], ["O", 0.1923, 0.6498, 0.0012], ["Si", 0.6983, 0.6291, 0.8465], ["O", 0.846, 0.2207, 0.7371], ["O", 0.2447, 0.0944, 0.6609], ["O", 0.9952, 0.7473, 0.5222], ["Si", 0.4088, 0.3157, 0.9083], ["O", 0.5994, 0.6086, 0.6154], ["Si", 0.4649, 0.8741, 0.5141], ["Si", 0.3515, 0.7162, 0.7704], ["Si", 0.7517, 0.1073, 0.617], ["Si", 0.6518, 0.8601, 0.8841], ["Si", 0.6589, 0.1731, 0.4989], ["O", 0.3489, 0.6133, 0.9493], ["Si", 0.0367, 0.3348, 0.8909], ["Si", 0.9012, 0.8789, 0.9226], ["O", 0.5205, 0.3542, 0.8008], ["O", 0.816, 0.8761, 0.5429], ["O", 0.4136, 0.7686, 0.4881], ["O", 0.4159, 0.7215, 0.6305], ["Si", 0.1859, 0.696, 0.706], ["O", 0.0129, 0.2002, 0.889], ["Si", 0.9823, 0.2077, 0.5923], ["Si", 0.4922, 0.4503, 0.7052], ["O", 0.9527, 0.5273, 0.6619], ["O", 0.0004, 0.9673, 0.5084], ["O", 0.7349, 0.4942, 0.6622], ["O", 0.847, 0.308, 0.6675], ["Si", 0.402, 0.5643, 0.9075], ["O", 0.3528, 0.4401, 0.899], ["Si", 0.1005, 0.0987, 0.7554], ["Si", 0.6214, 0.4369, 0.7861], ["O", 0.8636, 0.4453, 0.726], ["O", 0.2494, 0.6677, 0.5839], ["O", 0.4199, 0.3591, 0.5586], ["O", 0.3547, 0.5786, 0.7724], ["O", 0.5925, 0.1178, 0.91], ["O", 0.3206, 0.2831, 0.6238], ["Si", 0.2981, 0.961, 0.5759], ["O", 0.8278, 0.6219, 0.6064], ["O", 0.1501, 0.6677, 0.8722], ["O", 0.1944, 0.415, 0.7782], ["O", 0.6271, 0.5439, 0.8176], ["O", 0.0426, 0.1412, 0.6312], ["O", 0.8156, 0.6599, 0.8231], ["O", 0.8997, 0.8523, 0.797], ["O", 0.0681, 0.9498, 0.6717], ["O", 0.1435, 0.5733, 0.5262], ["Si", 0.0968, 0.3446, 0.8006], ["Si", 0.4756, 0.5992, 0.6358], ["O", 0.7787, 0.8648, 0.902], ["Si", 0.5702, 0.2274, 0.6635], ["O", 0.2199, 0.4431, 0.5835], ["Si", 0.2755, 0.9893, 0.8877], ["Si", 0.2516, 0.1192, 0.8084], ["Si", 0.2107, 0.2804, 0.9518], ["O", 0.8723, 0.8674, 0.6962], ["O", 0.1405, 0.1854, 0.9761], ["O", 0.4092, 0.0201, 0.8877], ["O", 0.5958, 0.8674, 0.5332], ["O", 0.4985, 0.3171, 0.9443], ["Si", 0.4396, 0.3134, 0.5134], ["O", 0.2805, 0.7488, 0.8099], ["Si", 0.1657, 0.5636, 0.5731], ["O", 0.2137, 0.704, 0.6595], ["Si", 0.2747, 0.4904, 0.7479], ["O", 0.5917, 0.1546, 0.8193], ["O", 0.6481, 0.2, 0.6243], ["Si", 0.7662, 0.7842, 0.7052], ["O", 0.9519, 0.5514, 0.4847], ["O", 0.9177, 0.3978, 0.9023], ["O", 0.0166, 0.6285, 0.9436], ["O", 0.9884, 0.8021, 0.8977], ["Si", 0.7201, 0.1505, 0.9211], ["O", 0.7526, 0.0878, 0.9613], ["Si", 0.9544, 0.6212, 0.6257], ["O", 0.5356, 0.5444, 0.914], ["Si", 0.8532, 0.3456, 0.7583], ["O", 0.2242, 0.0702, 0.8515], ["Si", 0.9014, 0.9884, 0.8008], ["Si", 0.9159, 0.855, 0.5115], ["O", 0.9697, 0.3475, 0.7846], ["O", 0.2824, 0.7597, 0.7321], ["O", 0.3909, 0.8847, 0.5546], ["O", 0.7425, 0.4854, 0.9528], ["O", 0.9874, 0.3387, 0.596], ["O", 0.9514, 0.0065, 0.9202], ["O", 0.8043, 0.092, 0.6633], ["Si", 0.0494, 0.6363, 0.4997], ["O", 0.6316, 0.1329, 0.4522], ["O", 0.218, 0.0052, 0.93], ["O", 0.8918, 0.8514, 0.9706], ["O", 0.4863, 0.573, 0.6837], ["O", 0.7009, 0.063, 0.5234], ["Si", 0.8264, 0.3792, 0.9376], ["O", 0.8736, 0.8526, 0.4651], ["O", 0.9808, 0.7492, 0.642], ["O", 0.5845, 0.4683, 0.7411], ["Si", 0.8096, 0.7527, 0.7877], ["O", 0.0465, 0.1532, 0.5524], ["O", 0.3568, 0.8141, 0.9821], ["O", 0.6369, 0.957, 0.8512], ["O", 0.122, 0.6665, 0.4588], ["O", 0.2659, 0.8598, 0.8731], ["O", 0.9607, 0.0265, 0.8421], ["Si", 0.098, 0.0624, 0.5228], ["Si", 0.7913, 0.2025, 0.6922], ["O", 0.2934, 0.3508, 0.9823], ["O", 0.4759, 0.7712, 0.7679], ["O", 0.7378, 0.5753, 0.8888], ["Si", 0.3418, 0.3926, 0.5953], ["O", 0.7619, 0.261, 0.491], ["O", 0.5663, 0.8946, 0.9209], ["O", 0.366, 0.4155, 0.7233], ["O", 0.7447, 0.3734, 0.7866], ["Si", 0.7211, 0.6093, 0.6362], ["O", 0.4594, 0.147, 0.661], ["Si", 0.5037, 0.0202, 0.9222], ["O", 0.1869, 0.5639, 0.721], ["Si", 0.6981, 0.9484, 0.5493], ["Si", 0.8543, 0.4423, 0.6774], ["O", 0.9856, 0.0378, 0.7672], ["O", 0.8136, 0.7062, 0.7426], ["O", 0.3716, 0.6567, 0.8738], ["O", 0.125, 0.1057, 0.4768], ["Si", 0.344, 0.1515, 0.6343], ["O", 0.1979, 0.9925, 0.5445], ["Si", 0.9977, 0.8339, 0.6794], ["O", 0.2544, 0.8787, 0.6122], ["O", 0.0931, 0.1414, 0.7109], ["O", 0.1784, 0.7718, 0.9386], ["O", 0.3685, 0.1856, 0.804], ["O", 0.3263, 0.2448, 0.5008], ["O", 0.4536, 0.9883, 0.4886], ["O", 0.5637, 0.9758, 0.777], ["O", 0.6553, 0.2073, 0.7014], ["O", 0.4521, 0.0494, 0.9659], ["O", 0.3526, 0.0754, 0.5943], ["Si", 0.9334, 0.0911, 0.883], ["O", 0.121, 0.3613, 0.9278], ["O", 0.7753, 0.0398, 0.797], ["Si", 0.2698, 0.7145, 0.9677], ["O", 0.801, 0.1245, 0.8829], ["O", 0.6456, 0.6769, 0.9619], ["O", 0.7303, 0.713, 0.6674], ["O", 0.8539, 0.1516, 0.59], ["O", 0.0933, 0.3693, 0.8481], ["O", 0.8863, 0.3581, 0.9812], ["O", 0.6505, 0.848, 0.7197], ["O", 0.6252, 0.7367, 0.865], ["O", 0.7342, 0.2859, 0.9267], ["O", 0.6999, 0.9918, 0.5963], ["O", 0.1364, 0.2056, 0.7925], ["O", 0.4624, 0.269, 0.8681], ["O", 0.5262, 0.3555, 0.6726], ["Si", 0.0789, 0.7078, 0.9116], ["Si", 0.4862, 0.239, 0.8228], ["Si", 0.5873, 0.8475, 0.7623], ["O", 0.4044, 0.4952, 0.6186], ["Si", 0.2662, 0.7326, 0.8569], ["Si", 0.6604, 0.5796, 0.929], ["O", 0.6817, 0.8002, 0.7932], ["O", 0.0664, 0.7603, 0.7132], ["O", 0.5479, 0.2281, 0.5186], ["O", 0.2161, 0.0359, 0.7714], ["Si", 0.2839, 0.7467, 0.6207], ["O", 0.3014, 0.2323, 0.9194], ["Si", 0.6438, 0.0318, 0.8111], ["O", 0.6557, 0.6315, 0.4695], ["O", 0.0476, 0.5864, 0.5947], ["O", 0.4627, 0.4155, 0.4832], ["Si", 0.1096, 0.0806, 0.6659]]}, "structure_after_r2scan": {"lattice_angstrom": [[11.81, 0.0, 0.0], [0.0, 11.81, 0.0], [0.0, 0.0, 33.572]], "sites_fractional": [["In", 0.9974, 0.9961, 0.4405], ["In", 0.2362, 0.222, 0.4499], ["In", 0.0092, 0.5261, 0.4281], ["In", 0.2715, 0.7457, 0.4457], ["In", 0.5076, 0.0145, 0.4319], ["In", 0.7482, 0.2543, 0.4306], ["In", 0.5291, 0.5283, 0.4475], ["In", 0.7543, 0.7315, 0.4389], ["P", 0.1309, 0.3689, 0.4017], ["P", 0.3657, 0.1353, 0.3952], ["P", 0.1402, 0.8793, 0.4006], ["P", 0.3821, 0.6201, 0.3983], ["P", 0.6252, 0.3907, 0.3946], ["P", 0.8812, 0.1227, 0.3951], ["P", 0.6287, 0.8711, 0.3963], ["P", 0.8755, 0.6358, 0.3863], ["In", 0.0055, 0.2537, 0.3526], ["In", 0.2516, 0.0032, 0.352], ["In", 0.0139, 0.7637, 0.3517], ["In", 0.254, 0.499, 0.3542], ["In", 0.5018, 0.2566, 0.3533], ["In", 0.7488, 0.9975, 0.3521], ["In", 0.4992, 0.7495, 0.3531], ["In", 0.7503, 0.5011, 0.3491], ["P", 0.125, 0.125, 0.3078], ["P", 0.375, 0.375, 0.3078], ["P", 0.125, 0.625, 0.3078], ["P", 0.375, 0.875, 0.3078], ["P", 0.625, 0.125, 0.3078], ["P", 0.875, 0.375, 0.3078], ["P", 0.625, 0.625, 0.3078], ["P", 0.875, 0.875, 0.3078], ["In", 0.0, 0.0, 0.2638], ["In", 0.25, 0.25, 0.2638], ["In", 0.0, 0.5, 0.2638], ["In", 0.25, 0.75, 0.2638], ["In", 0.5, 0.0, 0.2638], ["In", 0.75, 0.25, 0.2638], ["In", 0.5, 0.5, 0.2638], ["In", 0.75, 0.75, 0.2638], ["P", 0.125, 0.375, 0.2199], ["P", 0.375, 0.125, 0.2199], ["P", 0.125, 0.875, 0.2199], ["P", 0.375, 0.625, 0.2199], ["P", 0.625, 0.375, 0.2199], ["P", 0.875, 0.125, 0.2199], ["P", 0.625, 0.875, 0.2199], ["P", 0.875, 0.625, 0.2199], ["In", 0.0, 0.25, 0.1759], ["In", 0.25, 0.0, 0.1759], ["In", 0.0, 0.75, 0.1759], ["In", 0.25, 0.5, 0.1759], ["In", 0.5, 0.25, 0.1759], ["In", 0.75, 0.0, 0.1759], ["In", 0.5, 0.75, 0.1759], ["In", 0.75, 0.5, 0.1759], ["P", 0.125, 0.125, 0.1319], ["P", 0.375, 0.375, 0.1319], ["P", 0.125, 0.625, 0.1319], ["P", 0.375, 0.875, 0.1319], ["P", 0.625, 0.125, 0.1319], ["P", 0.875, 0.375, 0.1319], ["P", 0.625, 0.625, 0.1319], ["P", 0.875, 0.875, 0.1319], ["In", 0.0121, 0.9907, 0.0876], ["In", 0.2472, 0.2498, 0.0894], ["In", 0.9922, 0.5087, 0.0918], ["In", 0.2518, 0.7516, 0.084], ["In", 0.497, 0.0034, 0.0865], ["In", 0.7501, 0.2443, 0.088], ["In", 0.5131, 0.4868, 0.0894], ["In", 0.745, 0.7539, 0.088], ["P", 0.1115, 0.3783, 0.0517], ["P", 0.3548, 0.1167, 0.0433], ["P", 0.1258, 0.8757, 0.0366], ["P", 0.4013, 0.6205, 0.0468], ["P", 0.6108, 0.3476, 0.0409], ["P", 0.88, 0.1138, 0.0465], ["P", 0.6257, 0.878, 0.0402], ["P", 0.8731, 0.627, 0.044], ["In", 0.9978, 0.2478, 0.0073], ["In", 0.2649, 0.9927, 0.9847], ["In", 0.0077, 0.7241, 0.9953], ["In", 0.2563, 0.4926, 0.0158], ["In", 0.4557, 0.23, 0.9916], ["In", 0.7815, 0.9742, 0.0007], ["In", 0.5115, 0.7466, 0.9956], ["In", 0.7615, 0.4716, 0.0138], ["O", 0.1847, 0.6477, 0.9973], ["Si", 0.6807, 0.6296, 0.843], ["O", 0.8204, 0.2232, 0.7347], ["O", 0.2171, 0.095, 0.656], ["O", 0.9851, 0.7627, 0.5203], ["Si", 0.3957, 0.3159, 0.9062], ["O", 0.5709, 0.6035, 0.6122], ["Si", 0.4461, 0.8749, 0.512], ["Si", 0.3244, 0.7186, 0.7667], ["Si", 0.7275, 0.1126, 0.6152], ["Si", 0.6394, 0.8616, 0.8813], ["Si", 0.6418, 0.1784, 0.4981], ["O", 0.3422, 0.6186, 0.9447], ["Si", 0.0222, 0.3324, 0.8871], ["Si", 0.8894, 0.8792, 0.9198], ["O", 0.4987, 0.3543, 0.7979], ["O", 0.7946, 0.8797, 0.5397], ["O", 0.4024, 0.7666, 0.4858], ["O", 0.3894, 0.7226, 0.6275], ["Si", 0.1567, 0.6968, 0.7027], ["O", 0.9996, 0.198, 0.882], ["Si", 0.9553, 0.219, 0.5919], ["Si", 0.4693, 0.4535, 0.703], ["O", 0.9263, 0.5316, 0.6593], ["O", 0.9768, 0.9829, 0.5077], ["O", 0.7092, 0.5029, 0.6622], ["O", 0.8128, 0.3129, 0.6654], ["Si", 0.392, 0.5642, 0.9035], ["O", 0.3408, 0.4402, 0.896], ["Si", 0.0811, 0.0982, 0.7528], ["Si", 0.5986, 0.439, 0.7838], ["O", 0.845, 0.447, 0.7238], ["O", 0.2216, 0.669, 0.5809], ["O", 0.4037, 0.3727, 0.5569], ["O", 0.3278, 0.581, 0.7681], ["O", 0.5814, 0.1188, 0.9076], ["O", 0.2949, 0.283, 0.6185], ["Si", 0.2752, 0.9639, 0.5737], ["O", 0.7994, 0.6208, 0.6032], ["O", 0.1384, 0.6684, 0.8703], ["O", 0.1699, 0.4135, 0.7732], ["O", 0.604, 0.5451, 0.8156], ["O", 0.0123, 0.141, 0.629], ["O", 0.7935, 0.6581, 0.8167], ["O", 0.8739, 0.8511, 0.7899], ["O", 0.0424, 0.95, 0.6686], ["O", 0.1167, 0.5753, 0.5228], ["Si", 0.076, 0.3437, 0.7975], ["Si", 0.4482, 0.6003, 0.6339], ["O", 0.7669, 0.8652, 0.8988], ["Si", 0.5437, 0.2299, 0.6619], ["O", 0.1957, 0.4442, 0.5778], ["Si", 0.2649, 0.9881, 0.8853], ["Si", 0.233, 0.1175, 0.8058], ["Si", 0.1984, 0.2812, 0.9491], ["O", 0.8437, 0.8707, 0.6915], ["O", 0.1303, 0.1852, 0.9737], ["O", 0.3975, 0.024, 0.8846], ["O", 0.5739, 0.87, 0.5329], ["O", 0.4864, 0.3181, 0.9418], ["Si", 0.423, 0.3185, 0.5129], ["O", 0.2581, 0.7508, 0.807], ["Si", 0.1378, 0.5645, 0.5699], ["O", 0.1854, 0.7068, 0.6563], ["Si", 0.2493, 0.4916, 0.7437], ["O", 0.5727, 0.155, 0.8155], ["O", 0.6202, 0.201, 0.6225], ["Si", 0.7361, 0.7889, 0.7001], ["O", 0.9264, 0.5769, 0.4792], ["O", 0.9038, 0.3956, 0.8986], ["O", 0.0046, 0.6294, 0.9414], ["O", 0.9768, 0.8022, 0.8949], ["Si", 0.7085, 0.1525, 0.9189], ["O", 0.7444, 0.0899, 0.9588], ["Si", 0.9265, 0.6222, 0.6225], ["O", 0.5259, 0.5433, 0.9093], ["Si", 0.8312, 0.3475, 0.756], ["O", 0.2086, 0.064, 0.8484], ["Si", 0.8787, 0.9864, 0.7961], ["Si", 0.8998, 0.8664, 0.5101], ["O", 0.9482, 0.3435, 0.7821], ["O", 0.251, 0.7619, 0.7293], ["O", 0.3624, 0.8872, 0.5498], ["O", 0.7331, 0.4879, 0.9495], ["O", 0.9613, 0.3476, 0.5976], ["O", 0.9389, 0.007, 0.9159], ["O", 0.779, 0.0965, 0.6613], ["Si", 0.0302, 0.6497, 0.4969], ["O", 0.6149, 0.1425, 0.4507], ["O", 0.2072, 0.0043, 0.9275], ["O", 0.8827, 0.8533, 0.9678], ["O", 0.4626, 0.5767, 0.6817], ["O", 0.6783, 0.0624, 0.52], ["Si", 0.8156, 0.3798, 0.9352], ["O", 0.8643, 0.8595, 0.4629], ["O", 0.9521, 0.7519, 0.6377], ["O", 0.5609, 0.4713, 0.739], ["Si", 0.7831, 0.7513, 0.7817], ["O", 0.0216, 0.1681, 0.551], ["O", 0.3476, 0.8155, 0.979], ["O", 0.625, 0.9575, 0.8479], ["O", 0.1086, 0.6739, 0.4564], ["O", 0.263, 0.8574, 0.8713], ["O", 0.9368, 0.0211, 0.8378], ["Si", 0.0758, 0.0763, 0.5228], ["Si", 0.7632, 0.2058, 0.6905], ["O", 0.2796, 0.3558, 0.9783], ["O", 0.4484, 0.7734, 0.7623], ["O", 0.726, 0.5775, 0.8849], ["Si", 0.3165, 0.3967, 0.5924], ["O", 0.7474, 0.2632, 0.4912], ["O", 0.5532, 0.8961, 0.9177], ["O", 0.3422, 0.4171, 0.7196], ["O", 0.7227, 0.3774, 0.7839], ["Si", 0.6927, 0.6115, 0.6332], ["O", 0.4307, 0.1528, 0.6596], ["Si", 0.4914, 0.0222, 0.9195], ["O", 0.1614, 0.5639, 0.7165], ["Si", 0.677, 0.9516, 0.5478], ["Si", 0.8286, 0.4466, 0.6755], ["O", 0.9658, 0.037, 0.7634], ["O", 0.7829, 0.7062, 0.7363], ["O", 0.3601, 0.6519, 0.8683], ["O", 0.1088, 0.1143, 0.4764], ["Si", 0.3189, 0.1534, 0.6313], ["O", 0.173, 0.0023, 0.5442], ["Si", 0.9693, 0.8351, 0.6757], ["O", 0.2306, 0.8795, 0.6089], ["O", 0.0725, 0.1421, 0.7084], ["O", 0.1668, 0.7731, 0.9365], ["O", 0.3486, 0.1863, 0.8017], ["O", 0.3097, 0.2477, 0.502], ["O", 0.4352, 0.9866, 0.4849], ["O", 0.5388, 0.9756, 0.7751], ["O", 0.627, 0.2062, 0.6998], ["O", 0.4402, 0.0506, 0.9631], ["O", 0.336, 0.0748, 0.5922], ["Si", 0.9173, 0.0897, 0.8786], ["O", 0.1066, 0.3566, 0.9239], ["O", 0.7533, 0.0394, 0.7912], ["Si", 0.2612, 0.7156, 0.9647], ["O", 0.7864, 0.1271, 0.8799], ["O", 0.6329, 0.6785, 0.9576], ["O", 0.6973, 0.7225, 0.6614], ["O", 0.8272, 0.1593, 0.5876], ["O", 0.0776, 0.3718, 0.8445], ["O", 0.8774, 0.3589, 0.9782], ["O", 0.6227, 0.8546, 0.7156], ["O", 0.6116, 0.7392, 0.8616], ["O", 0.7217, 0.2879, 0.9245], ["O", 0.6785, 0.996, 0.5942], ["O", 0.1165, 0.2042, 0.7902], ["O", 0.4475, 0.2679, 0.8658], ["O", 0.5053, 0.3602, 0.6699], ["Si", 0.0674, 0.7089, 0.9096], ["Si", 0.4672, 0.239, 0.8203], ["Si", 0.5606, 0.8491, 0.7585], ["O", 0.3705, 0.498, 0.6187], ["Si", 0.2541, 0.7314, 0.8543], ["Si", 0.6496, 0.5798, 0.9254], ["O", 0.6553, 0.7977, 0.7883], ["O", 0.0356, 0.7587, 0.7093], ["O", 0.5316, 0.234, 0.518], ["O", 0.1974, 0.0364, 0.7683], ["Si", 0.2571, 0.7474, 0.6178], ["O", 0.289, 0.232, 0.917], ["Si", 0.6239, 0.0317, 0.8077], ["O", 0.6471, 0.6328, 0.468], ["O", 0.0191, 0.5894, 0.5907], ["O", 0.4429, 0.4131, 0.4792], ["Si", 0.0825, 0.0817, 0.663]]}, "definitions": "The barrier for holes is the channel's valence edge less the insulator's, and that for electrons is the insulator's conduction edge less the channel's. By our own rule, the glass's valence edge passes over one filled level for every 20 anions, which in oxides usually puts it 0.2 to 0.7 eV under the highest, and with nitrogen can put it further. Its conduction edge passes over up to as many empty levels that are spread over fewer than ten atoms.", "run_times": ["r²SCAN and HSE06 on the channel's crystal in our DFT code (8 atoms): 28 s on 16 vCPUs (AMD EPYC).", "melt, quench and vibrations of the glass with PET-MAD, 6 runs (117 atoms): 2,438 to 2,602 s each on 4 vCPUs (AMD EPYC).", "r²SCAN relaxation of the glass in our DFT code, 6 runs (117 atoms): 114 to 294 s each on 16 vCPUs (AMD EPYC, Intel Xeon).", "levels of the glass in our DFT code, once with HSE06 and twice with dielectric-dependent PBE0, 6 runs (117 atoms): 205 to 374 s each on 16 vCPUs (AMD EPYC, Intel Xeon).", "melt and quench of the insulator on the channel with PET-MAD, 10 runs (259 atoms): 637 to 1,427 s each on 16 vCPUs (AMD EPYC, Intel Xeon).", "r²SCAN relaxation of the stack in our DFT code, 10 runs (259 atoms): 169 to 756 s each on 16 vCPUs (AMD EPYC, Intel Xeon)."]}